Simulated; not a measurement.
{"formula": "YPd2Al2", "space_group": "P4/nmm", "property": "relaxed structure and formation energy", "method": {"name": "r²SCAN", "program": "dft", "known_error": "On alloys and other crystals with few anions or none in our tests, it missed measured formation enthalpies by 0.05 eV per atom and volumes by 1.5% on average. Its competing phases and elements may have used any of our builds. Put on one zero, their energies agreed within 0.13 meV per atom in nine of ten, but about one magnetic run in fifty ended in another state."}, "notes": ["A learned potential took the relaxation's first steps, and DFT finished it. No distortion of lower symmetry was looked for, except any that an order of spins or orbitals brings, so the crystal may be unstable against one.", "The hull is built from a list of measured and predicted phases of these elements, in the same method. Most of those were relaxed by a learned potential and then loosely by DFT, which in a few left the potential's cell as it was.", "In our tests the cohesive energies of 22 transition metals missed by 0.4 eV per atom on average, and a compound carries its elements' errors in proportion.", "The states at the Fermi level are averaged over about 0.1 eV.", "A label such as Pd1 counts that element's sites, in the structure's order.", "The formation energy is relative to hcp Y (ferromagnetic in r²SCAN, unlike the real metal; the moments lower that metal by about 40 meV per Y atom), fcc Pd (ferromagnetic in r²SCAN, unlike the real metal; the moments lower that metal by about 10 meV per Pd atom) and fcc Al.", "Our list of phases has no other structure of this formula, so none was compared."], "structure": {"origin_choice": 2, "cell": {"a": 4.256, "c": 10.146}, "sites": [["Y", "2c", 0.25, 0.25, 0.2488], ["Pd", "2a", 0.75, 0.25, 0], ["Pd", "2c", 0.25, 0.25, 0.6329], ["Al", "2b", 0.75, 0.25, 0.5], ["Al", "2c", 0.25, 0.25, 0.873]], "relaxed_in": "r²SCAN", "before_relaxation": {"source": "a calculated one from the Alexandria database", "space_group": "P4/nmm", "origin_choice": 2, "cell": {"a": 4.301, "c": 10.123}, "sites": [["Y", "2c", 0.25, 0.25, 0.2491], ["Pd", "2a", 0.75, 0.25, 0], ["Pd", "2c", 0.25, 0.25, 0.6319], ["Al", "2b", 0.75, 0.25, 0.5], ["Al", "2c", 0.25, 0.25, 0.8733]]}}, "values": {"formation_energy_eV_per_atom": -0.897, "energy_above_hull_meV_per_atom": 33, "cohesive_energy_eV_per_atom": 4.8, "band_gap_eV": 0.0, "states_at_fermi_level_per_eV_per_atom": 0.65, "unenhanced_sommerfeld_coefficient_mJ_per_K2_per_mol_of_atoms": 1.54, "density_g_per_cm3": 6.43, "volume_Å3_per_atom": 18.38, "magnetic_order": "none", "dimensions_of_bonding": 3, "is_polar": false, "nearest_neighbours_Å": {"Pd–Al": 2.44, "Y–Pd": 3.24}, "neighbours": {"Y": "8 Pd (4 at 3.24 and 4 at 3.30 Å) and 8 Al (4 at 3.25 and 4 at 3.32 Å)", "Pd1": "4 Al at 2.49 Å, 4 Pd at 3.01 Å and 4 Y at 3.30 Å [distorted cuboctahedron]", "Pd2": "5 Al (1 at 2.44 and 4 at 2.52 Å) and 4 Y at 3.24 Å", "Al1": "4 Pd at 2.52 Å, 4 Al at 3.01 Å and 4 Y at 3.32 Å [distorted cuboctahedron]", "Al2": "5 Pd (1 at 2.44 and 4 at 2.49 Å) and 4 Y at 3.25 Å"}, "lowest_mixture_of_other_formulas": [{"formula": "YPd2Al3", "space_group": "P6/mmm", "share_of_atoms": 0.4, "formation_energy_eV_per_atom": -0.902, "structure_is_by_analogy": true}, {"formula": "YPd3Al2", "space_group": "P6_3/mmc", "share_of_atoms": 0.4, "formation_energy_eV_per_atom": -0.964, "structure_is_from": "OQMD"}, {"formula": "YPdAl", "space_group": "Pnma", "share_of_atoms": 0.2, "formation_energy_eV_per_atom": -0.916, "structure_is_from": "the Materials Project"}], "energy_above_that_mixture_meV_per_atom": 33}, "notes_on_the_results": {"notes": ["The relaxed crystal is itself among the listed phases, one built by analogy.", "No lower state came from starting with parallel or opposed spins."]}, "run_times": {"relaxation_and_ground_state": ["The learned potential PET-MAD, first guess at the structure, which DFT may not use (10 atoms): 11 s on 4 vCPUs (AMD EPYC).", "r²SCAN single point, 8 runs (10 atoms): from 6 s (192 k-points, light settings) to 18 s (192 k-points, spin-polarised, light settings) on 4 vCPUs (AMD EPYC), summing to 1.7 min.", "r²SCAN single point, 4 runs (20 atoms, spin-polarised, light settings): from 10 s (98 k-points) to 16 s (96 k-points) on 16 vCPUs (AMD EPYC), summing to 48 s.", "r²SCAN relaxation (10 atoms, 196 k-points, 5 steps): 16 s on 4 vCPUs (AMD EPYC).", "r²SCAN single point with band energies (10 atoms, 256 k-points, bands at 126 k-points): 8 s on 16 vCPUs (AMD EPYC).", "Together these used 23 vCPU-minutes."]}}